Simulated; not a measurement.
{"material": "P6₃/mmc PtSb(10-10) on R-3m Sb(0001)", "family": "joints between two conductors", "design": {"substrate": "Sb", "film": "PtSb", "fit": 1}, "method": "One abrupt interface between two stoichiometric slabs in vacuum, at 0 K, with the film strained to the substrate. Indices are on the axes of each space group's standard setting. Each crystal was relaxed beforehand in r²SCAN+rVV10 in VASP. The learned potential PET-MAD ranked its faces and endings, and with D3 chose the arrangement, and but for magnetic metals and some other magnets set the film's thinning and inner displacements and each slab's far face, which DFT holds as they are. r²SCAN+rVV10 in our DFT code (PAW, 480 eV, dipole correction) relaxed up to 6 Å on each side of the interface, and the same atoms of each slab alone, for up to three pairs of endings. The values are those of the pair with the highest work of separation less the cost of its two cuts, which is the potential's less what the bare slabs gain in DFT.", "check_against_measurements": {"summary": "The works were compared with published values for 30 pairs. The 6 pairs of solid elements, whose values rest on estimated surface energies, were 0.27 J/m² off (root mean square), but the 24 of a metal on a carbide, nitride or boride, mostly measured as liquid drops and then raised by 28% (the median by which the solid metals' calculated surface energies exceed their liquids' measured surface tensions), were 1.3 J/m² too high on average, and their differences hardly beat predicting none (1.15 against 1.26 J/m²). The work functions of 41 faces, nearly all of elements, were 0.31 eV off, and 0.11 eV too low on average. Works between other compounds, and the distance, are unchecked. About a fifth of the library was added after this comparison: most of its magnets, ordered alloys and semimetals, every crystal of over 24 atoms, and those with Pr, Nd or a noble gas.", "properties": {"work of separation": {"bar": "missed, with an error in a change of 1.18 J/m², against a bar of 0.45 and 1.44 for predicting no change", "least_change_taken_as_resolved": "1.45 J/m²"}, "contact potential": {"bar": "missed, with an error in a change of 0.41 eV, against a bar of 0.30 and 0.82 for predicting no change", "least_change_taken_as_resolved": "0.45 eV"}}}, "warnings": ["Nothing tests how far the two crystals would react in time, or whether this interface could be grown. Other faces, endings or oxygen contents can give very different values."], "caution": "Some of these results are doubtful; see the notes after them.", "substrate": {"formula": "Sb", "space_group": "R-3m", "lattice_lengths_A": [4.33, 4.33, 11.337], "face": "(0001)", "cells_in_the_ending": 1, "outer_planes_before_relaxing": "Sb, Sb at 1.5 Å", "bare_work_function_eV": 4.26}, "film": {"formula": "PtSb", "space_group": "P6_3/mmc", "lattice_lengths_A": [4.16, 4.16, 5.52], "face": "(10-10)", "cells_in_the_ending": 1, "outer_planes_before_relaxing": "Sb, Pt₂ at 1.2 Å, Sb at 2.4 Å", "on_the_relaxed_bare_face": "each element's outermost atom lies at a depth of 0.0 Å for Sb and 1.1 Å for Pt", "note": "The lattice lengths are the unstrained crystal's, and the bare levels the strained film's.", "bare_work_function_eV": 4.65}, "fit": "4 cells of PtSb(10-10) on 6 of Sb(0001), with [1-210] along [1-210], in 97.4 Å² and 112 atoms; the film is strained by +4.1% and +1.9% in the plane and −3.0% along its normal", "values": {"work_of_separation_J_per_m2": 0.49, "shortest_distance_across_A": 2.82, "contact_potential_eV": 0.39}, "standard_errors": {}, "definitions": {"work_of_separation_J_per_m2": "The energy to part the interface into two relaxed slabs, with the film still strained.", "shortest_distance_across_A": "The shortest distance between an atom of the substrate and one of the film.", "contact_potential_eV": "The film's work function less the substrate's, on the bare faces that join."}, "search": ["the learned potential PET-MAD, with D3's dispersion, relaxed 32 placings, and has a work of separation of 0.60 J/m² for this one", "Sb ends, before relaxing and in one cell of its face, in Sb, Sb at 1.5 Å", "PtSb ends, before relaxing and in one cell of its face, in Sb, Pt₂ at 1.2 Å, Sb at 2.4 Å"], "other_endings": [], "bonding": "shortest distance across 2.82 Å (Pt–Sb, the film's atom first); contacts within 1.17 times their covalent radii and 0.7 Å of both atoms' shortest: Pt–Sb 3.1 per nm² at 2.82–3.20 Å, Sb–Sb 2.1 per nm² at 2.89 Å", "structure": {"cell_A": [[4.33, 0.0, 0.0], [0.0, 22.498, 0.0], [0.0, 0.0, 40.96]], "symbols": "Sb Sb Sb Sb Sb Sb Sb Sb Sb Sb Sb Sb Sb Sb Sb Sb Sb Sb Sb Sb Sb Sb Sb Sb Sb Sb Sb Sb Sb Sb Sb Sb Sb Sb Sb Sb Sb Sb Sb Sb Sb Sb Sb Sb Sb Sb Sb Sb Sb Pt Pt Sb Sb Pt Pt Sb Sb Pt Pt Sb Sb Pt Pt Sb Sb Pt Pt Sb Sb Pt Pt Sb Sb Pt Pt Sb Sb Pt Pt Sb Sb Pt Pt Sb Sb Pt Pt Sb Sb Pt Pt Sb Sb Pt Pt Sb Sb Pt Pt Sb Sb Pt Pt Sb Sb Pt Pt Sb Sb Pt Pt Sb", "substrate_atoms": 48, "positions_from_the_learned_potential_A": [[0.0, 0.01, 6.71], [2.17, 1.25, 8.21], [0.0, 2.5, 10.53], [2.16, 3.75, 12.02], [2.16, 1.25, 14.28], [4.32, 2.51, 15.76], [4.29, 0.24, 18.49], [2.13, 1.25, 20.3], [2.17, 3.75, 6.71], [0.0, 5.0, 8.21], [2.17, 6.25, 10.53], [4.33, 7.5, 12.02], [0.0, 5.0, 14.28], [2.17, 6.2, 15.82], [2.16, 3.52, 18.03], [4.32, 4.98, 19.2], [0.0, 7.5, 6.71], [2.17, 8.75, 8.21], [0.0, 10.0, 10.53], [2.16, 11.25, 12.02], [2.16, 8.75, 14.28], [0.0, 9.97, 15.79], [4.32, 7.64, 18.0], [2.15, 8.65, 19.71], [2.17, 11.25, 6.71], [0.0, 12.5, 8.21], [2.17, 13.75, 10.53], [4.33, 15.0, 12.02], [0.0, 12.5, 14.28], [2.17, 13.73, 15.8], [2.17, 11.23, 18.18], [0.0, 12.51, 19.68], [0.0, 15.0, 6.71], [2.17, 16.25, 8.21], [0.0, 17.5, 10.53], [2.16, 18.75, 12.02], [2.16, 16.25, 14.28], [4.32, 17.49, 15.78], [0.0, 14.96, 17.96], [2.17, 16.25, 19.48], [2.17, 18.75, 6.71], [0.0, 20.0, 8.21], [2.17, 21.25, 10.53], [4.33, 22.5, 12.02], [0.0, 20.0, 14.28], [2.16, 21.27, 15.8], [2.19, 18.66, 17.85], [0.01, 19.99, 19.27], [2.12, 12.55, 34.25], [4.28, 13.95, 33.14], [4.28, 11.15, 33.14], [2.12, 9.74, 32.21], [4.28, 12.55, 30.84], [2.11, 13.97, 29.77], [2.12, 11.14, 29.77], [4.28, 9.74, 28.67], [2.12, 12.56, 27.41], [4.28, 13.96, 26.34], [4.28, 11.14, 26.32], [2.12, 9.68, 25.21], [4.29, 12.57, 23.96], [2.12, 13.95, 23.0], [2.13, 11.2, 23.0], [4.29, 10.01, 21.8], [2.12, 6.93, 34.25], [4.28, 8.32, 33.14], [4.28, 5.53, 33.14], [2.12, 4.12, 32.21], [4.28, 6.93, 30.84], [2.11, 8.34, 29.77], [2.12, 5.52, 29.77], [4.28, 4.12, 28.67], [2.12, 6.93, 27.41], [4.28, 8.32, 26.29], [4.28, 5.53, 26.28], [2.12, 4.09, 25.19], [4.29, 7.05, 23.83], [2.12, 8.41, 22.73], [2.12, 5.62, 22.95], [4.29, 4.25, 21.96], [2.12, 1.31, 34.25], [4.28, 2.7, 33.14], [4.28, 22.4, 33.14], [2.12, 20.99, 32.21], [4.28, 1.3, 30.84], [2.11, 2.72, 29.77], [2.12, 22.39, 29.77], [4.28, 20.99, 28.67], [2.12, 1.31, 27.41], [4.28, 2.72, 26.29], [4.27, 22.41, 26.32], [2.11, 21.05, 25.24], [4.28, 1.3, 23.89], [2.12, 2.71, 22.76], [2.1, 22.36, 22.75], [4.26, 20.82, 22.02], [2.12, 18.18, 34.25], [4.28, 19.57, 33.14], [4.28, 16.78, 33.14], [2.12, 15.36, 32.21], [4.28, 18.18, 30.84], [2.11, 19.59, 29.77], [2.12, 16.77, 29.77], [4.28, 15.37, 28.67], [2.12, 18.18, 27.41], [4.28, 19.59, 26.3], [4.28, 16.78, 26.33], [2.11, 15.38, 25.27], [4.27, 18.09, 23.92], [2.1, 19.49, 23.03], [2.11, 16.73, 22.91], [4.28, 15.25, 21.88]], "relaxed_positions_A": [[0.0, 0.01, 6.71], [2.17, 1.25, 8.21], [0.0, 2.5, 10.53], [2.16, 3.75, 12.02], [2.16, 1.25, 14.28], [4.33, 2.52, 15.79], [4.31, 0.19, 18.54], [2.14, 1.21, 20.36], [2.17, 3.75, 6.71], [0.0, 5.0, 8.21], [2.17, 6.25, 10.53], [4.33, 7.5, 12.02], [0.0, 5.0, 14.28], [2.16, 6.21, 15.85], [2.16, 3.54, 18.08], [4.32, 5.04, 19.24], [0.0, 7.5, 6.71], [2.17, 8.75, 8.21], [0.0, 10.0, 10.53], [2.16, 11.25, 12.02], [2.16, 8.75, 14.28], [-0.0, 10.0, 15.79], [4.32, 7.68, 17.97], [2.16, 8.71, 19.69], [2.17, 11.25, 6.71], [0.0, 12.5, 8.21], [2.17, 13.75, 10.53], [4.33, 15.0, 12.02], [0.0, 12.5, 14.28], [2.17, 13.75, 15.81], [2.16, 11.28, 18.22], [-0.0, 12.56, 19.72], [0.0, 15.0, 6.71], [2.17, 16.25, 8.21], [0.0, 17.5, 10.53], [2.16, 18.75, 12.02], [2.16, 16.25, 14.28], [4.33, 17.5, 15.8], [-0.0, 14.94, 17.95], [2.17, 16.25, 19.47], [2.17, 18.75, 6.71], [0.0, 20.0, 8.21], [2.17, 21.25, 10.53], [4.33, 22.5, 12.02], [0.0, 20.0, 14.28], [2.16, 21.27, 15.81], [2.18, 18.66, 17.84], [0.01, 19.94, 19.33], [2.12, 12.57, 34.33], [4.28, 13.96, 33.21], [4.28, 11.17, 33.21], [2.12, 9.76, 32.28], [4.28, 12.57, 30.92], [2.11, 13.98, 29.84], [2.12, 11.16, 29.85], [4.28, 9.76, 28.74], [2.12, 12.57, 27.49], [4.28, 13.95, 26.42], [4.28, 11.15, 26.37], [2.12, 9.71, 25.29], [4.3, 12.6, 24.0], [2.13, 13.97, 23.05], [2.14, 11.22, 23.04], [4.29, 9.96, 21.89], [2.12, 6.94, 34.33], [4.28, 8.34, 33.21], [4.28, 5.54, 33.21], [2.12, 4.13, 32.28], [4.28, 6.94, 30.92], [2.11, 8.36, 29.84], [2.12, 5.53, 29.85], [4.28, 4.13, 28.74], [2.12, 6.95, 27.49], [4.28, 8.34, 26.38], [4.28, 5.55, 26.37], [2.12, 4.11, 25.28], [4.28, 7.04, 23.92], [2.12, 8.43, 22.88], [2.12, 5.61, 23.02], [4.28, 4.23, 22.01], [2.12, 1.32, 34.33], [4.28, 2.71, 33.21], [4.28, 22.42, 33.21], [2.12, 21.0, 32.28], [4.28, 1.32, 30.92], [2.11, 2.74, 29.84], [2.12, 22.41, 29.85], [4.28, 21.01, 28.74], [2.12, 1.32, 27.49], [4.28, 2.74, 26.37], [4.28, 22.44, 26.42], [2.12, 21.09, 25.32], [4.28, 1.31, 23.99], [2.11, 2.71, 22.9], [2.11, 22.4, 22.86], [4.27, 20.87, 22.07], [2.12, 18.19, 34.33], [4.28, 19.59, 33.21], [4.28, 16.79, 33.21], [2.12, 15.38, 32.28], [4.28, 18.19, 30.92], [2.11, 19.61, 29.84], [2.12, 16.78, 29.85], [4.28, 15.38, 28.74], [2.12, 18.2, 27.49], [4.28, 19.6, 26.37], [4.28, 16.8, 26.4], [2.12, 15.38, 25.35], [4.28, 18.13, 23.99], [2.11, 19.52, 23.12], [2.11, 16.74, 23.03], [4.29, 15.3, 21.95]], "largest_force_eV_per_A": 0.044}, "notes_on_the_results": {"warnings": ["Sb has few states at its Fermi level, which its faces, strain or doping can therefore move, and it's calculated without spin–orbit coupling."]}, "run_times": ["structure search with the learned potential PET-MAD and D3 (112 atoms): 159 s on 16 vCPUs (AMD EPYC).", "r²SCAN+rVV10 relaxation of a slab in our DFT code, 3 runs (48 to 112 atoms): 109 to 843 s each on 16 vCPUs (AMD EPYC, Intel Xeon).", "r²SCAN+rVV10 single point of a slab in our DFT code (112 atoms): 673 s on 60 vCPUs (Intel Xeon).", "r²SCAN+rVV10 single point of a slab in our DFT code, 2 runs (48 to 64 atoms): 280 to 493 s each on 16 vCPUs (AMD EPYC, Intel Xeon)."]}